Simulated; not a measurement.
{"formula": "IrIn6Bi2", "space_group": "Amm2", "property": "Bader charges", "method": {"name": "r²SCAN+rVV10, with Bader's analysis of the density", "program": "our DFT code", "known_error": "In our tests on over 100 crystals, our DFT code's and VASP's mean charges of an element differed by 0.01 e in the median, and by about 0.3 e at most, in perchlorates, where our DFT code's match a calculation with all the electrons."}, "notes": ["Sites are numbered by element in the order of the structure's list, and are given only where an element's atoms differ by 0.05 e or more.", "A Bader charge is not an oxidation state: in a salt it's usually smaller, and in an alloy it also counts how the atoms share the space.", "Our own script averages the atoms' charges, and gives any maximum of the density on a bond between two like atoms of a non-metal or metalloid to those atoms.", "Electrons between the atoms, as in an electride, count as an atom's unless the density has a maximum there.", "The values leave out spin–orbit coupling."], "structure": {"cell": {"a": 4.166, "b": 15.318, "c": 7.149}, "sites": [["Ir", "2a", 0, 0, 0], ["In", "2a", 0, 0, 0.3915], ["In", "2b", 0.5, 0, 0.7177], ["In", "4d", 0, 0.1618, 0.8146], ["In", "4e", 0.5, 0.1039, 0.1228], ["Bi", "4e", 0.5, 0.1977, 0.4937]], "relaxed_in": "r²SCAN+rVV10", "starting_structure": "a calculated one from the Alexandria database"}, "values": {"mean_charges_e": {"Ir": -1.34, "In": 0.33, "Bi": -0.33}, "charges_of_unlike_sites_e": {"In1": 0.26, "In2": 0.31, "In3": 0.29, "In4": 0.42}, "mean_basin_volumes_Å3": {"Ir": 23.8, "In": 23.0, "Bi": 33.1}}, "ground_state": {"method": "r²SCAN+rVV10", "program": "our DFT code", "energy_above_hull_meV_per_atom": 54, "magnetic_order": "none"}, "run_times": {"this_property": ["Our DFT code, r²SCAN+rVV10 single point with Bader charges (9 atoms, 384 k-points): 22 s on 16 vCPUs (AMD EPYC)."]}}